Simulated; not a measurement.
{"formula": "Ni8Sb", "space_group": "I4/mmm", "property": "electric field gradients and quadrupole couplings", "method": {"name": "r²SCAN", "program": "our DFT code", "known_error": "In our tests on 74 crystals, none a known magnet or with a U, 83 quadrupole couplings lay typically 10% from the measured ones, but small ones can be far off, and in four salts with nearly degenerate d orbitals Fe's Mössbauer splittings were mostly 1.6 to 3 times too large."}, "notes": ["The gradients are for atoms at rest. Vzz is the tensor's principal value of largest size. A coupling is the size of eQVzz/h, for the isotope's tabulated quadrupole moment Q (Stone, IAEA, INDC(NDS)-0833, 2021). A site's number counts its element's sites in the structure's order.", "Spin–orbit coupling is left out, which can move the gradients at and beside Sb. In our tests it moved some heavy elements' by next to nothing, and Bi's in Bi₂Se₃ by over half.", "The gradients are those of the magnetic state, whose order, uneven filling of the orbitals or slight distortion can give a site a gradient or an asymmetry that the structure's symmetry forbids. Where it makes a site's atoms differ, the largest is given. An NQR line leaves out the hyperfine field of that order, which would split it.", "The remaining notes are on the crystal's structure and ground state.", "r²SCAN can give a metal moments that are too large, or that the real one lacks, and can choose the wrong order."], "caution": "Some of these results are doubtful; see the notes after them.", "values": {"sites": {"Ni1": {"Vzz_1e21_V_per_m2": -0.26, "asymmetry": 0.01, "isotope": "61Ni", "quadrupole_coupling_size_MHz": 1.03, "highest_NQR_line_MHz": 0.513}, "Ni2": {"Vzz_1e21_V_per_m2": -0.3, "asymmetry": 0.18, "isotope": "61Ni", "quadrupole_coupling_size_MHz": 1.19, "highest_NQR_line_MHz": 0.601}, "Sb": {"Vzz_1e21_V_per_m2": -0.66, "asymmetry": 0.0, "Vzz_axis": "along c", "isotope": "121Sb", "quadrupole_coupling_size_MHz": 8.65, "highest_NQR_line_MHz": 2.6}}}, "structure": {"cell": {"a": 7.548, "c": 3.608}, "sites": [["Ni", "8h", 0.3278, 0.3278, 0], ["Ni", "8i", 0.3406, 0, 0], ["Sb", "2a", 0, 0, 0]], "relaxed_in": "r²SCAN", "starting_structure": "a calculated one from the Alexandria database"}, "ground_state": {"method": "r²SCAN", "program": "our DFT code", "energy_above_hull_meV_per_atom": 56, "magnetic_order": "ferromagnetic"}, "notes_on_the_results": {"notes": ["By Löwdin's projections, Sb's p orbital along the axis of Vzz holds 1.22 electrons, and the two across it 1.23 each on average. These counts move charge from anions to cations, so they compare only between sites with like neighbours, and to about 0.03 electron. In our tests an imbalance of under 0.2 electron followed the gradient poorly.", "The gradient at Ni1 and Ni2 is less sure than the known error says. In our repeats of gradients over 0.3 × 10²¹ V/m² that passed our other checks, our DFT code's and VASP's sizes differed by over a quarter at 17 of 48 sites of Ni and 12 of 44 of Ir, against 4% of all others.", "At Ni1 and Ni2, a coarser mesh of k-points may change the gradient by up to a quarter, or by 0.04 × 10²¹ V/m² where it is small."]}, "run_times": {"this_property": ["Our DFT code, r²SCAN single point with electric field gradients, 2 runs (9 atoms, spin-polarised): 65 s (2,187 k-points) and 1.9 min (3,993 k-points) on 16 vCPUs (AMD EPYC).", "Our DFT code, r²SCAN single point (9 atoms, 1,296 k-points, spin-polarised): 46 s on 16 vCPUs (AMD EPYC).", "Together these used 59 vCPU-minutes."]}}